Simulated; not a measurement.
{"material": "amorphous SiO₂/largely crystalline HfO₂ with an oxide layer of 75% Sn and 25% Ce", "family": "dipole layers between amorphous silica and largely crystalline hafnia", "design": {"dopant": "Sn", "codopant": "Ce", "share": 25}, "added_cations_1e14_per_cm2": {"Ce": 1.81, "Sn": 5.44}, "method": "Learned potentials made this structure. NEP89 quenched the two films, and PET-MAD relaxed them, and then, with every mass set to 25 u, melted the middle of the stack at 5000 K, held it at 3200 K for 4.5 ps, cooled it to 1400 K in 9 ps and then to 100 K, and relaxed it. r²SCAN at 500 eV (PAW, Γ point, dipole correction) then relaxed it for up to 12 steps, towards 0.12 eV/Å. Atoms tagged 0 stayed where the potentials put them, and those tagged 2 moved as one body. The undoped stacks' and crystalline oxides' values were calculated beforehand in the DFT code, with the same PAW files. A threshold shift is the vacuum step of a blank, which is the same stack with a layer of HfO₂, less this stack's.", "check_against_measurements": "This method missed its check: for six elements, differences between mean shifts were 0.32 V off, where 0.25 was allowed and predicting no change gives 0.44. That supports a large change's direction, and not its size. The other quantities are unchecked. No measured shift was compared for Ce. No measured shift was compared for Sn.", "limits": "There is no silicon channel, gate metal or fixed charge, and the layer was put at the interface by hand. The potentials have no explicit long-range electrostatics. PET-MAD's energies favour large dipoles more than r²SCAN's do, so it probably exaggerates differences between layers. The slab's free faces can set its gap. The melt's height is fixed by an assumed volume for each oxide, which the added thickness mostly repeats.", "note": "This is one small glass. Its step scatters from glass to glass by 0.6 to 1.2 V, depending on the layer, so only the mean of many is a prediction. A state's shares are as the DFT code divides it among the atoms, and another division would give other shares.", "zero_of_the_shifts": "The blank only adds HfO₂ to HfO₂, which should shift nothing, yet its vacuum step lies 0.26 ± 0.05 V from that of the stack with no layer, for an unknown cause. So the zero of these shifts is unsure by about that much, and those from the blank were mostly more negative than the measured ones. This layer's mean shift is negative from the blank and positive from the stack with no layer, so the calculation doesn't show which way it moves a threshold.", "threshold_shift_of_all_cells_V": {"mean": -0.17, "standard_error": 0.061, "cells": 120, "mean_from_the_stack_with_no_layer": 0.108}, "r2SCAN": {"vacuum_step_hafnia_less_silica_eV": -1.167, "slab_gap_eV": 1.638, "highest_filled_state_shares": {"O": 0.93, "Si": 0.01, "Hf": 0.03, "Sn": 0.0, "Ce": 0.03}, "lowest_empty_state_shares": {"O": 0.04, "Si": 0.0, "Hf": 0.0, "Sn": 0.0, "Ce": 0.96}, "threshold_shift_V": 0.112, "largest_force_left_eV_per_angstrom": 0.1, "dopants": {"Ce": {"effective_coordination_number": 3.66, "oxygen_bond_angstrom": 2.129, "share_of_its_oxygens_on_Si": 0.71, "share_of_its_oxygens_on_Hf": 0.14}, "Sn": {"effective_coordination_number": 4.85, "oxygen_bond_angstrom": 2.025, "share_of_its_oxygens_on_Si": 0.26, "share_of_its_oxygens_on_Hf": 0.67}}, "Si_O_Si_bridges": 41, "oxygens_on_one_Si": 14, "O_O_bonds": 0}, "structure_from_the_learned_potentials": {"cell_angstrom": [10.5, 10.5, 30.0], "elements": "O Si O O O Si Si Si Si O O Si O O Si O O Si O O O Si O O O O O Si Si Si O O O O O Si O Si O Si O O O Si Si O O O Si Si O O Si O Si O O O O O O Si O O Si O O O O O O Si Hf O O Hf O Hf O Hf O O Hf O Hf O O O O O Hf Hf Hf O O Hf O O O Hf O Hf O Hf O O O O Hf Hf Hf Hf O Hf O O O Hf O O O O O Hf O Hf O O O O Hf O O O O Hf O O O O O Hf O O O O O O O O Sn O O Sn Ce Sn O Ce O O O Sn O O Sn Sn O O", "tags": "000101101000011110101101111000110100010111000001100111101000011001010111222211211122221111112221221122221111221112222112212122111112211121222211111111111111111111111111", "positions_angstrom": [[9.705, 2.914, 5.582], [5.353, 4.503, 6.992], [2.316, 9.972, 6.106], [6.041, 4.103, 11.017], [0.91, 6.389, 7.922], [9.369, 5.621, 12.032], [2.611, 10.459, 14.057], [0.956, 6.766, 6.323], [1.672, 4.407, 11.553], [6.154, 0.969, 8.188], [7.594, 1.298, 6.02], [10.492, 2.656, 8.732], [0.578, 3.699, 7.636], [8.332, 8.724, 10.282], [5.939, 2.509, 11.208], [1.532, 7.451, 10.165], [2.955, 1.447, 11.394], [9.18, 1.547, 6.358], [5.218, 9.915, 10.352], [6.654, 5.392, 6.613], [5.107, 2.269, 12.579], [5.262, 5.596, 15.594], [1.204, 1.643, 9.11], [6.146, 5.406, 16.999], [7.137, 8.1, 14.902], [3.183, 9.76, 15.428], [7.462, 1.953, 11.348], [7.882, 5.614, 7.619], [3.874, 9.891, 6.643], [2.011, 6.292, 9.108], [2.964, 3.955, 12.488], [6.474, 6.463, 10.194], [5.508, 2.968, 6.476], [1.044, 2.944, 11.351], [10.183, 0.298, 6.009], [0.75, 9.684, 6.572], [4.953, 0.424, 5.94], [7.895, 7.239, 9.906], [9.308, 1.839, 7.957], [3.486, 2.387, 12.649], [0.687, 0.145, 11.108], [0.197, 2.139, 15.302], [0.666, 5.363, 5.5], [6.073, 1.426, 6.622], [3.725, 6.947, 6.805], [9.153, 5.271, 6.774], [5.13, 4.514, 8.614], [2.124, 4.966, 10.064], [8.934, 2.679, 11.561], [10.303, 4.247, 6.315], [4.221, 5.457, 6.348], [9.575, 2.937, 10.069], [1.476, 1.492, 10.735], [6.07, 7.725, 12.595], [6.298, 4.918, 9.681], [3.804, 10.355, 8.207], [9.752, 1.85, 12.696], [2.442, 7.147, 5.869], [4.506, 8.368, 6.568], [0.769, 9.697, 8.205], [0.193, 8.203, 6.106], [7.068, 7.001, 13.68], [3.241, 9.565, 12.818], [7.91, 7.113, 8.269], [4.909, 0.551, 9.157], [3.062, 1.576, 13.997], [7.689, 4.542, 8.84], [4.986, 1.949, 10.012], [3.37, 6.848, 8.402], [0.981, 0.059, 13.936], [0.508, 5.381, 12.199], [10.226, 1.126, 14.102], [0.881, 6.567, 24.062], [0.873, 2.565, 22.494], [0.881, 5.09, 22.678], [4.379, 1.313, 24.074], [1.006, 9.233, 18.849], [4.308, 7.573, 20.361], [2.631, 5.416, 24.494], [0.61, 2.078, 20.464], [8.755, 6.374, 16.384], [4.503, 0.864, 18.862], [6.128, 3.976, 22.968], [6.131, 0.164, 24.5], [0.877, 1.31, 24.073], [7.877, 10.343, 22.68], [7.828, 8.538, 18.788], [2.947, 3.796, 20.852], [2.664, 8.975, 20.846], [2.508, 1.357, 17.295], [6.06, 10.095, 19.12], [4.362, 2.274, 20.391], [7.88, 6.566, 24.064], [4.376, 7.814, 22.486], [0.879, 10.345, 22.672], [7.738, 2.265, 20.214], [2.628, 2.606, 24.448], [7.874, 2.566, 22.488], [6.133, 1.13, 20.64], [8.026, 4.531, 16.766], [6.132, 7.856, 24.442], [7.878, 1.314, 24.072], [4.38, 10.341, 22.685], [2.629, 3.974, 22.972], [7.727, 0.747, 18.648], [9.147, 6.347, 10.575], [2.447, 1.211, 20.325], [8.682, 4.173, 12.143], [6.129, 9.228, 22.97], [9.628, 9.23, 22.958], [0.813, 2.634, 17.126], [2.65, 4.954, 19.178], [5.483, 1.652, 16.335], [4.38, 6.561, 24.069], [2.623, 7.859, 24.439], [9.622, 2.61, 24.45], [7.875, 7.816, 22.479], [0.982, 7.706, 20.34], [6.286, 9.449, 16.924], [9.63, 5.421, 24.492], [4.378, 5.09, 22.679], [2.605, 6.455, 20.661], [9.63, 7.861, 24.429], [6.041, 4.977, 19.147], [4.376, 2.562, 22.489], [2.628, 9.227, 22.964], [2.334, 3.987, 17.15], [0.97, 6.219, 18.804], [9.773, 6.437, 20.739], [6.085, 3.689, 20.788], [7.954, 7.376, 20.442], [9.63, 0.166, 24.49], [6.129, 5.414, 24.492], [4.237, 8.889, 18.771], [6.107, 8.947, 20.782], [9.522, 10.134, 18.943], [2.624, 0.164, 24.493], [4.318, 6.09, 18.869], [7.879, 5.093, 22.677], [0.881, 7.815, 22.475], [6.126, 2.607, 24.443], [9.627, 3.978, 22.973], [4.423, 3.53, 18.705], [8.849, 0.387, 14.53], [8.018, 5.789, 18.996], [5.696, 10.197, 14.031], [9.437, 3.613, 20.742], [7.348, 3.41, 18.496], [6.122, 6.442, 20.581], [9.399, 1.035, 20.606], [3.967, 2.799, 16.798], [4.416, 4.248, 15.456], [8.542, 6.578, 13.087], [2.723, 10.332, 18.812], [0.075, 8.943, 10.021], [9.91, 5.007, 19.305], [7.867, 3.074, 15.501], [7.4, 1.063, 15.882], [9.819, 4.033, 17.504], [1.0, 3.606, 19.266], [4.481, 7.031, 15.643], [8.069, 8.155, 16.722], [9.613, 8.918, 20.698], [0.183, 1.272, 18.494], [5.009, 8.927, 15.458], [5.145, 9.465, 12.257], [9.21, 9.729, 16.946], [6.373, 5.686, 14.368]]}, "structure_after_r2SCAN": {"cell_angstrom": [10.5, 10.5, 30.0], "elements": "O Si O O O Si Si Si Si O O Si O O Si O O Si O O O Si O O O O O Si Si Si O O O O O Si O Si O Si O O O Si Si O O O Si Si O O Si O Si O O O O O O Si O O Si O O O O O O Si Hf O O Hf O Hf O Hf O O Hf O Hf O O O O O Hf Hf Hf O O Hf O O O Hf O Hf O Hf O O O O Hf Hf Hf Hf O Hf O O O Hf O O O O O Hf O Hf O O O O Hf O O O O Hf O O O O O Hf O O O O O O O O Sn O O Sn Ce Sn O Ce O O O Sn O O Sn Sn O O", "tags": "000101101000011110101101111000110100010111000001100111101000011001010111222211211122221111112221221122221111221112222112212122111112211121222211111111111111111111111111", "positions_angstrom": [[9.705, 2.914, 5.582], [5.353, 4.503, 6.992], [2.316, 9.972, 6.106], [5.958, 4.125, 11.013], [0.91, 6.389, 7.922], [9.326, 5.633, 11.958], [2.46, 10.458, 13.983], [0.956, 6.766, 6.323], [1.626, 4.4, 11.529], [6.154, 0.969, 8.188], [7.594, 1.298, 6.02], [10.492, 2.656, 8.732], [0.578, 3.699, 7.636], [8.3, 8.744, 10.271], [5.85, 2.531, 11.16], [1.531, 7.453, 10.155], [2.914, 1.425, 11.392], [9.18, 1.547, 6.358], [5.233, 9.941, 10.332], [6.654, 5.392, 6.613], [5.05, 2.251, 12.546], [5.071, 5.565, 15.242], [1.204, 1.643, 9.11], [5.929, 5.395, 16.654], [6.949, 8.089, 14.692], [2.988, 9.744, 15.363], [7.376, 1.987, 11.218], [7.882, 5.614, 7.619], [3.874, 9.891, 6.643], [2.011, 6.292, 9.108], [2.923, 3.956, 12.452], [6.483, 6.456, 10.185], [5.508, 2.968, 6.476], [1.01, 2.932, 11.341], [10.183, 0.298, 6.009], [0.75, 9.684, 6.572], [4.953, 0.424, 5.94], [7.88, 7.256, 9.89], [9.308, 1.839, 7.957], [3.43, 2.392, 12.631], [0.643, 0.139, 11.068], [-0.072, 2.114, 15.067], [0.666, 5.363, 5.5], [6.073, 1.426, 6.622], [3.725, 6.947, 6.805], [9.153, 5.271, 6.774], [5.13, 4.514, 8.614], [2.089, 4.957, 10.046], [8.835, 2.712, 11.453], [10.303, 4.247, 6.315], [4.221, 5.457, 6.348], [9.561, 3.012, 10.02], [1.444, 1.483, 10.726], [5.957, 7.735, 12.391], [6.292, 4.917, 9.678], [3.804, 10.355, 8.207], [9.646, 1.817, 12.51], [2.442, 7.147, 5.869], [4.506, 8.368, 6.568], [0.769, 9.697, 8.205], [0.193, 8.203, 6.106], [6.938, 7.002, 13.474], [3.121, 9.566, 12.76], [7.91, 7.113, 8.269], [4.909, 0.551, 9.157], [2.949, 1.584, 13.97], [7.689, 4.542, 8.84], [4.894, 1.971, 9.97], [3.37, 6.848, 8.402], [0.841, 0.044, 13.812], [0.452, 5.372, 12.164], [10.03, 1.052, 13.906], [0.666, 6.591, 23.673], [0.658, 2.589, 22.105], [0.666, 5.114, 22.289], [4.164, 1.337, 23.685], [0.787, 9.269, 18.487], [4.106, 7.585, 19.967], [2.416, 5.44, 24.105], [0.396, 2.112, 20.094], [8.592, 6.39, 16.049], [4.273, 0.854, 18.532], [5.913, 4.0, 22.579], [5.916, 0.189, 24.112], [0.662, 1.334, 23.685], [7.662, 10.368, 22.291], [7.691, 8.552, 18.451], [2.726, 3.816, 20.46], [2.468, 9.008, 20.433], [2.282, 1.392, 16.975], [5.856, 10.136, 18.774], [4.141, 2.29, 20.021], [7.664, 6.59, 23.676], [4.16, 7.838, 22.098], [0.664, 10.369, 22.284], [7.531, 2.286, 19.846], [2.413, 2.631, 24.06], [7.659, 2.59, 22.1], [5.926, 1.156, 20.267], [7.818, 4.55, 16.386], [5.916, 7.88, 24.053], [7.663, 1.339, 23.684], [4.165, 10.365, 22.296], [2.414, 3.999, 22.584], [7.531, 0.773, 18.295], [9.172, 6.376, 10.501], [2.216, 1.232, 19.935], [8.601, 4.202, 12.056], [5.914, 9.252, 22.581], [9.413, 9.255, 22.57], [0.609, 2.684, 16.821], [2.438, 4.985, 18.795], [5.266, 1.629, 16.057], [4.164, 6.585, 23.68], [2.408, 7.883, 24.05], [9.406, 2.635, 24.061], [7.66, 7.84, 22.09], [0.769, 7.725, 19.961], [6.137, 9.451, 16.687], [9.415, 5.445, 24.103], [4.163, 5.114, 22.29], [2.391, 6.486, 20.27], [9.414, 7.886, 24.04], [5.829, 4.981, 18.781], [4.16, 2.586, 22.1], [2.412, 9.251, 22.576], [2.143, 4.023, 16.77], [0.75, 6.251, 18.424], [9.57, 6.45, 20.364], [5.871, 3.7, 20.407], [7.741, 7.374, 20.083], [9.415, 0.191, 24.101], [5.914, 5.439, 24.104], [4.03, 8.883, 18.336], [5.883, 8.953, 20.392], [9.324, 10.162, 18.62], [2.409, 0.188, 24.104], [4.109, 6.101, 18.495], [7.663, 5.118, 22.288], [0.666, 7.84, 22.087], [5.911, 2.631, 24.054], [9.412, 4.002, 22.584], [4.214, 3.528, 18.328], [8.64, 0.295, 14.218], [7.803, 5.806, 18.628], [5.535, 10.194, 13.958], [9.225, 3.645, 20.348], [7.154, 3.428, 18.116], [5.911, 6.454, 20.202], [9.194, 1.062, 20.274], [3.747, 2.794, 16.432], [4.241, 4.209, 15.069], [8.448, 6.621, 12.937], [2.517, 10.328, 18.444], [0.039, 8.92, 10.023], [9.694, 5.04, 18.917], [7.664, 3.058, 15.165], [7.198, 1.056, 15.59], [9.606, 4.075, 17.122], [0.786, 3.646, 18.886], [4.285, 6.996, 15.255], [7.964, 8.18, 16.418], [9.412, 8.937, 20.347], [-0.061, 1.325, 18.151], [4.793, 8.9, 15.349], [5.026, 9.466, 12.196], [9.068, 9.764, 16.616], [6.252, 5.648, 14.082]]}, "run_times": ["melt and quench of 2 cells with the learned potential PET-MAD, 64 runs (168 atoms): 2,030 to 7,468 s each on 4 vCPUs (AMD EPYC, Intel Xeon).", "r²SCAN relaxation, 128 runs (168 atoms): 374 to 7,427 s each on 16 vCPUs (AMD EPYC, Intel Xeon).", "HSE06 single point, 3 runs (168 atoms): 549 to 1,929 s each on 16 vCPUs (AMD EPYC, Intel Xeon)."]}